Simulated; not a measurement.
{"title": "A matched pair for the selective deposition of TiN: TiBr₄, with aniline as the inhibitor, on TiN(100) and on SiO₂", "precursor": "TiBr₄ [titanium tetrabromide]", "inhibitor": "aniline", "series": ["Selective deposition: TiBr₄ [titanium tetrabromide], after aniline, on two surfaces. The first is each member in turn, and the second is amorphous SiO₂ with 4.1 OH per nm²", "Selective deposition: each precursor, after aniline, on two surfaces. The first is bare TiN(100), and the second is amorphous SiO₂ with 4.1 OH per nm²"], "method": "Plane-wave PAW DFT, on periodic slabs. Learned potentials quenched any glass and proposed the poses and paths, and r²SCAN+rVV10 refined the lowest, so it gives the structures, bond lengths and charges. The other functionals' energies are single points on those structures, with hybrids only where the slab has a gap. A lower pose or path may exist, and only a few sorts of first reaction were searched. On a layer those were up to three sorts at what is left of the surface, and one attack on the inhibitor.", "known_errors": "Such calculations failed our test of whether they predict a measured selectivity. A kinetic rule, which we fixed beforehand, turned their energies into a call of growth on one surface, on the other, or with no selectivity. It was right for 22 of 50 published cases (44%), where always saying “no selectivity” is right for 25. Of the 25 selective cases it got 6 and had 3 backwards, and it called 9 of the other 25 selective. Where all the functionals agreed it was right for 19 of 38. On 24 further cases it got 11, as does that same guess. This tests the slabs, the energies and that rule together, and says nothing of any one energy's accuracy. The simpler comparisons of rates that are given here weren't tested themselves, and neither they nor the methods' agreement should be read as a forecast of whether or where a film grows. Each surface is one small, ideal patch, which is taken to stay as it is. A rate is that of the most reactive site that was found, however scarce, so a face with few such sites can seem as reactive as one with many. Steps, grain boundaries, dirt, later reactions, the precursor's decomposition in the gas and the growth of nuclei are left out, so a ratio of first steps' rates isn't a film's selectivity. This method's transition states missed our check against measurements: r²SCAN+rVV10 put 18 of 19, mostly of small molecules on silicon and metals, lower against the gas than experiments do, and was off by 0.38 eV on average (76% of their mean size, or 3.7 decades in a rate at 250 °C), and rev-vdW-DF2 by 0.30 eV (59%). A second check judged r²SCAN+rVV10's mean errors by pass marks that we fixed beforehand. Its measurements are mostly of small molecules, and its desorptions mostly of weakly bound ones, near 200 K. The 55 free-energy barriers to desorption from metals were 22% off, mostly too high, which passes, but is no better than guessing one value for all (rev-vdW-DF2 was 30% off, mostly too low, and misses). Without Au and Ag r²SCAN+rVV10's error is 32%, which would miss. The 31 on bare oxides and graphite were 18% off, which passes (rev-vdW-DF2 was 29% off, and misses). The 20 prefactors of desorption were 1.5 decades off, mostly too high, which only just passes, but is no better than guessing one value for all. The 16 free-energy barriers to a first reaction on metals were 26% off, mostly too low, which misses (rev-vdW-DF2 was 26% off, mostly too low, and misses). The 14 free-energy barriers to a layer's decomposition on metals were 51% off, mostly too high, which misses, and is no better than guessing one value for all (rev-vdW-DF2 was 50% off, and misses). The worst was four times too high, in a perfect layer that left its fragments no free site, and 3 more layers gave no value. The 10 chances that a precursor reacts at a collision were 4.2 decades off, too high in 8, which misses, and is no better than guessing one value for all (rev-vdW-DF2 was 4.0 decades off, too high in 8, and misses). About half of those references are our estimates from the dose that saturates a face, whereas the calculation is for its best site. The 12 chances that H₂ or CH₄ reacts at a collision with a metal were 1.6 decades off, too high in 12, which passes (rev-vdW-DF2 was 1.0 decades off, too high in 10, and passes). The 43 full layers' densities were 27% off, which misses. On metals the outcome was right for 42 of 43 molecules that react on heating, and 18 of 27 that leave whole, which misses. Another 5 of its slowest cases hadn't ended. No rate was checked for a precursor of Mo, Ru or Hf, on a native oxide, or for any precursor on a layer. The SiO₂ slab isn't in its lowest form. The values here count from the slab as it was prepared, unless they say otherwise.", "definitions": "Energies are electronic ones, in eV, with no zero-point term. A binding energy, a top and a reaction energy count from the surface and the molecule apart, and are negative where they lie lower. A reaction's top is its highest saddle, or what stands in for one, and its products may lie higher still. Its barrier is that top above the whole molecule's bound state, as it's given. No barrier was searched between that state and the gas or a path's start, so the desorption barrier is taken as the binding's size. A reaction's values are those of the site where its path was followed, and its product may lie lower at another. A table of the fastest reaction's rates takes each method's own fastest at each temperature. But on a layer each reaction's way in from the gas was followed too, and gives the top where it's the harder step. A star marks what is bound to the surface, and ·H a molecule or ligand that has taken up a hydrogen.", "rates": {"about": "Rates are by transition-state theory, from each named method's energies on r²SCAN+rVV10's structures, with a value for each temperature. The spread is the range of the methods' logarithms. rev-vdW-DF2 and optB88-vdW are close kin, so their agreement shows little. Gases are ideal, with their translation, rigid rotation, symmetry number and spin. Calculated vibrations are r²SCAN+rVV10's harmonic ones, of the whole molecule and of the surface's light atoms that it engages. A small imaginary one counts as real, and any under 50 cm⁻¹ is raised to that. Vibrations from the clean face are r²SCAN+rVV10's harmonic ones for the same sort of state without the inhibitor, so they leave out any entropy that crowding takes. Estimated vibrations come from a rule of ours, which turns a gas's rigid motions into soft vibrations and is fitted to calculated ones, so their prefactors are only typical ones. On 919 calculated states, most of them outside that fit, it misses the free energy's thermal part by 12% on average (about 13-fold in a rate at 280 °C), and by far more with bulky ligands, so it's shifted to match a like calculated state where there is one. Every site is taken to cover 0.2 nm², to match the calculated one, to ignore its neighbours and to trap each molecule that strikes it while it's empty. Desorption follows from that by detailed balance. “At once” marks a constant over kT/h, about 10¹³ s⁻¹, where this theory fails and no spread is given. A reaction's rate is how fast an unreacted site is converted for good, if that were its only reaction. A product can fall back until its by-product leaves, or until a further step uses it up, which is assumed to take a second. Only the time that a site spends unreacted is counted, so a rate can exceed that step's. An H atom that splits off an arriving molecule on a metal is assumed not to return. The rate includes the wait for a molecule, so it can't exceed the collisions, and methods that all reach that limit may still differ on the barrier. Tunnelling, other conformers and a weakly bound molecule's free gliding are left out, so the spread isn't the whole error. These are single steps on an ideal face, and not rates of growth.", "celsius": [250, 400, 550], "pressures_Pa": {"precursor": 10, "inhibitor": 100}}, "surfaces": {"TiN(100)": {"is": "bare TiN(100)", "work_function_eV": {"r²SCAN+rVV10": 2.79}}, "SiO₂": {"is": "amorphous SiO₂ with 4.1 OH per nm²", "note": "This is one patch of 1.5 nm² of one glass, whose sites differ from each other and from other patches'. It has strained small rings, and hollows about 5 Å deep.", "its_form_here": "These are the values of another form of the surface, 0.02 eV below the prepared one in r²SCAN+rVV10, to which it relaxed once a molecule was taken off.", "slab's_band_edges_from_the_vacuum_eV": {"r²SCAN+rVV10": {"highest_filled": -7.92, "lowest_empty": -1.74}, "HSE06-D3(BJ)": {"highest_filled": -8.86, "lowest_empty": -1.55}}}}, "precursor_on_the_clean_surfaces": {"TiN(100)": {"cell": "1.16 nm², 104 atoms before the gas, 3×3 k-points and 510 eV", "whole_molecule": {"held_by": "1 bond between its Ti and the face's N and 4 bonds between its Br and the face's Ti", "shortest_distances_Å": {"its Ti to the face's N": 1.96, "its Br to the face's Ti": 2.66}, "its_most_stretched_bond": "Ti–Br, by 9%", "bader_charge_of_the_bound_molecule_e": -0.92, "binding_energy_eV": {"r²SCAN+rVV10": -4.35, "rev-vdW-DF2": -3.79, "optB88-vdW": -3.95, "spread": "0.56 eV (13%)"}, "vibrations": "calculated", "desorption": {"log10_prefactor_per_second_at_400_C": 18.0, "log10_rate_constant_per_second": {"r²SCAN+rVV10": [-22.5, -13.5, -7.7], "rev-vdW-DF2": [-17.1, -9.3, -4.3], "optB88-vdW": [-18.7, -10.5, -5.3], "spread": [5.4, 4.2, 3.4]}}}, "fastest_reaction_by_r²SCAN+rVV10_at_400_C": {"equation": "TiBr₄ → TiBr₃* + Br*", "doubts": ["Some of these results are doubtful; see the notes after them."], "sort": "scission of its Ti–Br bond", "lengths_at_its_top_Å": {"Ti–Br, parting": 3.96}, "bader_charge_of_the_gas's_atoms_at_its_end_e": -1.05, "reaction_energy_eV": {"r²SCAN+rVV10": -3.52, "rev-vdW-DF2": -2.87, "optB88-vdW": -3.08, "spread": "0.65 eV (18%)"}, "vibrations": "calculated", "log10_prefactor_per_second_at_400_C": 13.3, "notes_on_the_results": {"doubts": ["By r²SCAN+rVV10 at 400 °C its product mostly falls back, so its rate rests on the assumed further step, and would be higher if that is quicker."]}}}}, "inhibitor_on_the_clean_surfaces": {"TiN(100)": {"cell": "1.16 nm², 104 atoms before the gas, 3×3 k-points and 510 eV", "whole_molecule": {"held_by": "1 bond between its N and the face's Ti", "shortest_distances_Å": {"its N to the face's Ti": 2.37}, "bader_charge_of_the_bound_molecule_e": -0.05, "binding_energy_eV": {"r²SCAN+rVV10": -1.35, "rev-vdW-DF2": -1.16, "optB88-vdW": -1.31, "spread": "0.19 eV (14%)"}, "vibrations": "calculated", "desorption": {"log10_prefactor_per_second_at_400_C": 17.4, "log10_rate_constant_per_second": {"r²SCAN+rVV10": [5.7, 8.3, 9.9], "rev-vdW-DF2": [7.5, 9.7, 11.1], "optB88-vdW": [6.0, 8.6, 10.2], "spread": [1.8, 1.4, 1.2]}}}, "fastest_reaction_by_r²SCAN+rVV10_at_400_C": {"equation": "aniline → NHPh* + H*, by N–H scission, with the H going to the face's N", "doubts": ["Some of these results are doubtful; see the notes after them."], "sort": "scission of its N–H bond at the face's N", "lengths_at_its_top_Å": {"N–H, parting": 1.37, "H–N, forming": 1.25}, "bader_charge_of_the_gas's_atoms_at_its_end_e": -0.31, "reaction_energy_eV": {"r²SCAN+rVV10": -0.71, "rev-vdW-DF2": -0.42, "optB88-vdW": -0.57, "spread": "0.29 eV (41%)"}, "vibrations": "calculated and estimated", "log10_prefactor_per_second_at_400_C": 12.8, "notes_on_the_results": {"doubts": ["By r²SCAN+rVV10 at 400 °C its H could return within a second, so its rate holds only if that H is carried off."]}}, "other_reactions": [{"equation": "aniline → C₆H₆N* + H*, by C–H scission, on the face's metal atoms", "doubts": ["Some of these results are doubtful; see the notes after them."], "r²SCAN+rVV10": {"reaction_energy_eV": -0.55}, "notes_on_the_results": {"doubts": ["Its reaction energy is that of a lower form of the product, to which no way was calculated."]}}, {"equation": "aniline → C₆H₆N* + H*, by C–H scission, with the H going to the face's N", "r²SCAN+rVV10": {"reaction_energy_eV": -0.03}, "notes_on_the_results": {"doubts": ["At 400 °C its product mostly falls back."]}}]}, "SiO₂": {"cell": "1.45 nm², 101 atoms before the gas, 1×1 k-points and 540 eV", "whole_molecule": {"shortest_distances_Å": {"its N to the face's H": 1.73}, "bader_charge_of_the_bound_molecule_e": 0.11, "binding_energy_eV": {"r²SCAN+rVV10": -1.13, "rev-vdW-DF2": -1.03, "optB88-vdW": -1.3, "HSE06-D3(BJ)": -1.16, "ωB97M-V": -1.17, "spread": "0.27 eV (24%)"}, "vibrations": "calculated", "desorption": {"log10_prefactor_per_second_at_400_C": 17.1, "log10_rate_constant_per_second": {"r²SCAN+rVV10": [7.5, 9.6, 11.0], "rev-vdW-DF2": [8.5, 10.4, 11.6], "optB88-vdW": [5.8, 8.4, 9.9], "HSE06-D3(BJ)": [7.2, 9.4, 10.8], "ωB97M-V": [7.1, 9.4, 10.8], "spread": [2.7, 2.0, 1.7]}}}, "fastest_reaction_by_r²SCAN+rVV10_at_400_C": {"equation": "OH* + aniline → NHPh* + H₂O", "doubts": ["Some of these results are doubtful; see the notes after them."], "sort": "condensation of its N–H with the face's O–H group", "lengths_at_its_top_Å": {"N–H, parting": 1.34, "O–H, parting": 1.34, "Si–N, forming": 1.85, "H–O, forming": 1.18}, "desorption_barrier_of_the_by_product_eV": {"r²SCAN+rVV10": 0.5, "rev-vdW-DF2": 0.38, "optB88-vdW": 0.46, "HSE06-D3(BJ)": 0.39, "ωB97M-V": 0.47, "spread": "0.12 eV (24%)"}, "vibrations": "calculated", "log10_prefactor_per_second_at_400_C": 11.8, "notes_on_the_results": {"doubts": ["An approximate top stands in for its transition state, so its rate is rough.", "Its top is a saddle that a separate search of ours found, and wasn't converged again here."]}}, "other_reactions": [{"equation": "aniline → NHPh* + H*, by N–H scission, opening one of the face's Si–O bonds", "r²SCAN+rVV10": {"reaction_energy_eV": -0.46}, "notes_on_the_results": {"doubts": ["At 400 °C its product mostly falls back."]}}]}}, "inhibitor_layers": {"TiN(100)": {"form": "a layer of C₆H₆N from aniline, held by N–Ti bonds (aniline → C₆H₆N* + ½ H₂)", "doubts": ["Some of these results are doubtful; see the notes after them."], "molecules_in_the_cell": 8, "height_Å": 6.5, "bonds_to_the_face": {"N–Ti": {"for_each_molecule": 1.0, "mean_Å": 1.97}}, "share_of_the_face_hidden_from_above": 0.92, "widest_opening_from_above_Å": 0.9, "widest_opening_with_one_missing_Å": 2.0, "energy_of_adding_the_first_eV": {"r²SCAN+rVV10": -1.27, "rev-vdW-DF2": -0.99, "optB88-vdW": -1.19, "spread": "0.28 eV (22%)"}, "notes_on_the_results": {"doubts": ["The program warned of the cell with 4 molecules (density in vacuum).", "The program warned of the cell with 5 molecules (density in vacuum).", "The program warned of the cell with 6 molecules (density in vacuum).", "The program warned of the cell with 7 molecules (density in vacuum).", "The program warned of the cell with 8 molecules (density in vacuum).", "The program warned of the cell with 9 molecules (density in vacuum).", "The program warned of the layer with a hole (density in vacuum)."]}}, "SiO₂": {"form": "a layer of C₆H₆N from aniline, held by N–Si bonds, in place of some of the face's OH (aniline + OH* → C₆H₆N* + H₂O)", "molecules_in_the_cell": 5, "molecules_per_nm2": 3.4, "height_Å": 3.9, "bonds_to_the_face": {"N–Si": {"mean_Å": 1.7}}, "hydrogen_bonds": {"the face's O–H to its N": {"for_each_molecule": 0.2, "mean_Å": 1.78}, "its N–H to the face's O": {"for_each_molecule": 0.2, "mean_Å": 2.17}}, "share_of_the_face_hidden_from_above": 0.81, "widest_opening_from_above_Å": 3.2, "widest_opening_with_one_missing_Å": 4.3, "energy_of_adding_the_first_eV": {"r²SCAN+rVV10": 0.11, "rev-vdW-DF2": 0.12, "optB88-vdW": -0.07, "HSE06-D3(BJ)": -0.05, "ωB97M-V": 0.0, "spread": "0.19 eV (173%)"}, "notes_on_the_results": {"doubts": ["By r²SCAN+rVV10 this form wouldn't be taken up in 100 s at 100 Pa and then stay for a second, between 100 and 300 °C, so the layer may not form.", "At 200 °C, with the inhibitor at 100 Pa and what it gives off at 0.1 Pa, this layer's free energy is about 0.4 eV a cell above that of a layer of 1 molecule, by r²SCAN+rVV10 and a lone molecule's thermal terms. So it would fill only with more of the inhibitor, or less of that gas."]}}}, "precursor_on_a_full_layer": {"TiN(100)": {"cell": "1.78 nm², with 264 atoms in the slab and its layer, 2×2 k-points and a cutoff of 510 eV", "not_searched": ["The products of scission of its Ti–Br bond didn't keep their bonds as DFT relaxed them."], "whole_molecule": {"held_by": "no bond or hydrogen bond, going by distances", "shortest_distances_Å": {"its Br to an inhibitor's H": 3.0}, "bader_charge_of_the_bound_molecule_e": -0.24, "binding_energy_eV": {"r²SCAN+rVV10": -0.47, "rev-vdW-DF2": -0.4, "optB88-vdW": -0.57, "spread": "0.17 eV (36%)"}, "vibrations": "estimated", "desorption": {"log10_rate_constant_per_second": {"r²SCAN+rVV10": ["at once", "at once", "at once"], "rev-vdW-DF2": ["at once", "at once", "at once"], "optB88-vdW": [12.7, "at once", "at once"]}}}, "fastest_reaction_by_r²SCAN+rVV10_at_400_C": {"equation": "[C₆H₆N]* + TiBr₄ → Br* + [C₆H₆N]TiBr₃, where the inhibitor's group is in square brackets", "doubts": ["Some of these results are doubtful; see the notes after them."], "sort": "an attack at the N that anchors the inhibitor, with a ligand going to the face's Ti", "lengths_at_its_top_Å": {"Ti–Br, parting": 2.48, "Ti–N, forming": 3.42, "Br–Ti, forming": 3.15}, "reaction_energy_with_the_by_product_in_the_gas_eV": {"r²SCAN+rVV10": 0.11, "rev-vdW-DF2": 0.13, "optB88-vdW": 0.27, "spread": "0.16 eV (145%)"}, "vibrations": "estimated", "log10_prefactor_per_second_at_400_C": 12.0, "notes_on_the_results": {"doubts": ["The surface without what leaves was built afresh from the undisturbed layer, which gave a lower form than the search's own. No path to that form was searched.", "In that form its ligand is on a like atom near the one that its path reached.", "Other bonds changed too, or an inhibitor was pushed up, and the energies include that."]}}}, "SiO₂": "It wasn't calculated, since this layer isn't shown to stay at any of these temperatures, by any of the methods."}, "precursor_on_a_layer_with_one_molecule_missing": {"TiN(100)": {"cell": "1.78 nm², with 251 atoms in the slab and its layer, 2×2 k-points and a cutoff of 510 eV", "whole_molecule": {"held_by": "no bond or hydrogen bond, going by distances", "shortest_distances_Å": {"its Br to an inhibitor's H": 3.07}, "height_of_its_Ti_above_the_undisturbed_layer's_highest_heavy_atom_Å": 2.0, "bader_charge_of_the_bound_molecule_e": -0.28, "binding_energy_eV": {"r²SCAN+rVV10": -0.66, "rev-vdW-DF2": -0.54, "optB88-vdW": -0.76, "spread": "0.22 eV (33%)"}, "vibrations": "estimated", "desorption": {"log10_prefactor_per_second_at_400_C": 16.8, "log10_rate_constant_per_second": {"r²SCAN+rVV10": [11.8, 12.9, "at once"], "rev-vdW-DF2": [12.9, "at once", "at once"], "optB88-vdW": [10.8, 12.2, 13.0], "spread": [2.1, null, null]}}}}, "SiO₂": "It wasn't calculated, since this layer isn't shown to stay at any of these temperatures, by any of the methods."}, "comparison": {"about": "These are calculated steps on ideal slabs, and no forecast of whether or where a film grows, even where the methods agree. A rule that we built on such steps called 22 of 50 published cases of selective deposition rightly (44%), where always saying “no selectivity” gets 25. What follows comes from the same states as the rates above. The precursor's uptake is how often an empty site gains it for at least a second. Where the bound molecule stays that long, every collision is assumed to count, less any that a calculated saddle before that state turns back. Otherwise it's the collisions times the chance of its likeliest reaction that leaves its central atom there. It has a range where a product can fall back or carry that atom off, or where the whole molecule, if it ignored its neighbours, would fill most sites but leaves within a second, as the further step that uses that state up takes a second or no time. Where r²SCAN+rVV10 has a by-product leave within that second, its calculated exit is the further step, and gives no range. By our own criterion the inhibitor stays where a lone molecule takes the layer's form within 100 s at 100 Pa, and then can't return to the gas within a second. A form that loses an H to a metal, or an acidic one to a bare metallic nitride's N or a metal's adsorbed O (whose hop to the metal is assumed), stays instead unless it's over 0.2 eV uphill in free energy, with that H adsorbed or gone as H₂ at 0.1 Pa, and always where we lack the H's energy. The layer is then taken to be complete, unless heat removes one of its molecules, or takes one over the top of a scission on a metal (other than a β hydrogen's), within a second, which may only thin it, and the precursor then has no rate. Nor has it where a form that wouldn't last crosses such a top, or loses one of two fragments other than H, sooner than it returns to the gas. Otherwise, where no form stays the surface is taken to be clean, though a few molecules may still break there, and where only another form does, whose layer wasn't calculated, the precursor has no rate. A layer is full by our own cut-off on what a further molecule gains, and a missing molecule's site is as it was before the inhibitor came. Further bonds, cross-links and reactions of a molecule's leftover ligands are left out, and only a few sorts of loss were searched. A form that has given off a by-product is assumed not to return, though on a hydroxylated oxide it might, by taking a neighbouring OH's proton.", "the_inhibitor's_fate": {"TiN(100)": {"note": "These leave out its decomposition, which has no calculated rate.", "r²SCAN+rVV10": ["stays unless it decomposes", "stays unless it decomposes", "stays unless it decomposes"], "rev-vdW-DF2": ["stays unless it decomposes", "stays unless it decomposes", "stays but may not fill its layer"], "optB88-vdW": ["stays unless it decomposes", "stays unless it decomposes", "stays unless it decomposes"]}, "SiO₂": {"r²SCAN+rVV10": ["reacts too slowly to stay", "reacts too slowly to stay", "reacts too slowly to stay"], "rev-vdW-DF2": ["reacts too slowly to stay", "reacts too slowly to stay", "reacts too slowly to stay"], "optB88-vdW": ["reacts too slowly to stay", "reacts too slowly to stay", "reacts too slowly to stay"], "HSE06-D3(BJ)": ["reacts too slowly to stay", "reacts too slowly to stay", "reacts too slowly to stay"], "ωB97M-V": ["reacts too slowly to stay", "reacts too slowly to stay", "reacts too slowly to stay"]}}, "log10_of_the_precursor's_uptake_on_TiN(100)_over_that_on_SiO₂": {"without the inhibitor": {"r²SCAN+rVV10": [2.7, 3.2, 3.4], "rev-vdW-DF2": [4.0, 4.2, 4.2], "optB88-vdW": [2.7, 3.4]}}, "at_400_C": {"the inhibitor": "By r²SCAN+rVV10, on TiN(100) the inhibitor stays unless it decomposes, and on SiO₂ it reacts too slowly to stay. On TiN(100) the layer's form lasts only if the H that it loses is carried off. On TiN(100) no rate is given for the layer's loss by heat or NH₃. On SiO₂ the inhibitor would react in about 10^3.9 s, so a longer dose or a slightly lower barrier would leave some of it. On SiO₂ the inhibitor's own barrier is rough, as its top is no saddle. The film's own surface is like TiN(100), so in this model further doses of the inhibitor would fare on the film as they do there.", "without the inhibitor": "By r²SCAN+rVV10, on TiN(100) the precursor binds by 4.3 eV and stays, and is assumed to be taken up at every collision, which is an upper limit, as any barrier on its way in is left out. On SiO₂ the precursor is taken up by reacting (O–H* + TiBr₄ → O–TiBr₃* + HBr), at about 10^1 s⁻¹. On SiO₂ part of that reaction's way has no calculated top, so the rate may be too high. On SiO₂ that reaction may have an easier way than the one that is given, so the rate may be too low. Its calculated uptake is at least tenfold faster on TiN(100) by all 3 methods. It's over 1 s⁻¹ on both by r²SCAN+rVV10 and optB88-vdW."}}}